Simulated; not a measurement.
{"property": "energy of a planar fault in a random alloy", "host": "InP", "host_structure": "zinc-blende", "alloy": "In(1−x)Al(x)P at x = 0.75", "fault": "intrinsic stacking fault on (1 1 1)", "series": ["The intrinsic stacking fault on (1 1 1) in zinc-blende In(1−x)Al(x)P"], "definition": "The energy is the excess over the same cell before it slips, for each unit of area. It's the mean over six planes, each slipped in turn in its three directions, with no atoms changing places, and so with no segregation. The alloy is taken as random, in the host's structure, and needn't be stable so.", "method": "r²SCAN, with plane waves and PAW, in a leaning periodic cell of 144 atoms with no vacuum, and one fault in its 19 Å. The cell is a special quasirandom one of our own making, with as many guests in each plane, annealed so that their pairs, and the changes in those on slipping, are near a random alloy's. Its volume and atoms were relaxed. After each slip the atoms and the cell's height relaxed again. The plane waves faded out smoothly about a cutoff of 360 eV, with Gaussian smearing of 0.02 eV, and energies are taken to zero width. It was relaxed on 2×2×1 k-points, and its energy is on 3×3×1. The DFT code's search for lower electronic states ran on each final structure, and included magnetic ones. HSE06 and PBEsol repeated every slip as single points on r²SCAN's structures, at 300 and 300 eV. The structures were scaled by 0.995 for PBEsol, which brings the pure host to that functional's own volume. HSE06 took the coarser mesh, and its energies add r²SCAN's change from that to the finer one. There is no spin–orbit coupling, and no vibration or temperature. r²SCAN took 3 such cells, from different seeds, and the energy is their mean. The other methods took the first alone, and add r²SCAN's change from that to the mean. The details below are the first's.", "known_errors": "The changes from the pure host missed their check against six measured alloys, of Cu, Ag, Ni and Ge. All fell, as measured, but five fell too far, and the median error was 91% (19 mJ/m²). In Cu that can take the energy below zero, where the measured ones stay positive. The one semiconductor was GeSi, whose measured change is within its own error. Real alloys needn't be random. Denser k-meshes moved three metallic alloys' energies by about 2 mJ/m² or less, which is up to a third of a small one. Six pure metals in this short cell were within 3 mJ/m² of their own records, which is 16% for Ag. Dilute cells from different seeds can be alike, and then understate the error.", "fault_energy_mJ_per_m2": {"r2SCAN": 20.5, "HSE06": 17.4, "PBEsol": 11.0}, "agreement": "The methods agree on the sign. They span 9.5, or 58% of their mean size.", "by_cell_r2SCAN_mJ_per_m2": [21.0, 20.3, 20.4], "by_slip_mJ_per_m2": {"r2SCAN": [13.7, 23.8, 17.1, 22.6, 23.0, 17.0, 27.3, 22.5, 19.7, 18.9, 14.6, 24.9, 10.1, 29.9, 28.4, 24.7, 27.7, 12.7], "HSE06": [10.8, 20.6, 14.1, 19.5, 19.8, 14.0, 24.0, 19.3, 16.6, 15.8, 11.7, 21.8, 7.2, 26.6, 25.1, 21.5, 24.3, 9.7], "PBEsol": [5.4, 14.0, 8.3, 13.1, 13.5, 8.3, 16.8, 12.7, 10.2, 9.4, 5.8, 14.8, 1.8, 19.3, 17.8, 14.7, 17.3, 4.1]}, "standard_deviation_of_single_slips_r2SCAN_mJ_per_m2": 5.9, "at_the_fault_r2SCAN": {"on_the_coarser_mesh_mJ_per_m2": 21.0, "expansion_along_the_normal_ang": 0.022, "bonds_across_a_plane": {"Al–P": {"count": 27.0, "mean_ang": 2.381}, "In–P": {"count": 9.0, "mean_ang": 2.536}}}, "before_the_slip_r2SCAN": {"a_ang": 5.58, "a_over_the_host's": 0.9447, "bonds_in_the_cell": {"Al–P": {"count": 216.0, "mean_ang": 2.381}, "In–P": {"count": 72.0, "mean_ang": 2.532}}, "mean_bader_charges_e": {"Al": 2.21, "In": 0.97, "P": -1.9}, "cell_ang": [[11.837, -6.834, 0.0], [0.0, 13.669, 0.0], [0.0, 0.0, 19.331]], "atoms_ang": ["Al 2.007 1.168 0.422", "Al 3.897 4.558 0.428", "Al 5.892 1.103 0.406", "In 7.829 4.582 0.443", "Al 9.866 1.074 0.375", "In 0.069 11.381 0.421", "Al 1.986 7.937 0.409", "Al 3.962 -2.320 0.414", "Al 5.884 8.005 0.402", "Al 7.879 -2.273 0.338", "In 9.889 -5.628 0.399", "Al 0.041 4.565 0.383", "P 1.976 1.140 2.818", "P 3.977 4.577 2.816", "P 5.820 1.218 2.752", "P 7.905 4.750 2.960", "P 9.952 1.180 2.729", "P 0.000 11.420 2.959", "P 1.954 7.939 2.804", "P 3.787 -2.384 2.788", "P 5.912 7.976 2.803", "P 7.879 -2.429 2.702", "P 9.918 -5.683 2.934", "P 0.145 4.466 2.765", "Al 3.909 2.321 3.614", "Al 5.894 5.746 3.666", "In 7.900 2.325 3.676", "Al 9.905 5.747 3.709", "Al 0.017 9.123 3.587", "Al 1.962 -1.106 3.636", "Al 3.917 9.048 3.577", "In 5.860 -1.163 3.580", "Al 7.904 -4.622 3.606", "In 9.895 -1.195 3.610", "Al 0.049 2.268 3.656", "Al 2.017 5.673 3.584", "P 3.964 2.334 6.017", "P 5.950 5.687 6.062", "P 7.883 2.282 6.214", "P 9.906 5.712 6.077", "P -0.150 9.137 5.941", "P 1.987 -0.970 6.012", "P 3.931 8.971 5.944", "P 5.868 -1.000 6.098", "P 8.007 -4.654 5.984", "P 9.711 -1.228 6.142", "P 0.019 2.311 6.049", "P 2.067 5.605 5.958", "Al 0.005 0.057 6.851", "Al 1.990 3.399 6.835", "Al 3.925 0.112 6.850", "Al 5.914 3.433 6.874", "Al 7.835 0.008 6.912", "Al 9.842 3.462 6.852", "In 0.005 6.782 6.857", "In 1.933 10.282 6.806", "Al 3.960 6.763 6.807", "In 5.950 -3.425 6.805", "Al 7.932 6.795 6.835", "Al 9.868 -3.472 6.865", "P 0.019 0.032 9.243", "P 1.950 3.410 9.234", "P 3.903 0.165 9.230", "P 5.931 3.437 9.267", "P 7.757 -0.059 9.269", "P 9.888 3.521 9.220", "P 0.097 6.743 9.384", "P 1.859 10.197 9.339", "P 3.864 6.755 9.184", "P 6.007 -3.355 9.311", "P 8.018 6.769 9.220", "P 9.864 -3.440 9.259", "Al 1.937 1.179 10.060", "Al 3.923 4.514 10.001", "Al 5.881 1.174 10.072", "Al 7.918 4.545 10.043", "In 9.839 1.135 10.072", "Al -0.024 11.454 10.060", "Al 2.008 7.943 10.068", "In 3.918 -2.213 10.132", "In 5.935 7.931 10.067", "Al 7.935 -2.279 10.099", "Al 9.895 -5.696 10.063", "Al -0.008 4.489 10.074", "P 1.928 1.138 12.457", "P 3.953 4.420 12.359", "P 5.889 1.114 12.468", "P 8.023 4.470 12.434", "P 9.781 1.059 12.589", "P -0.008 11.538 12.433", "P 2.145 8.025 12.416", "P 3.942 -2.223 12.671", "P 5.952 8.105 12.584", "P 7.888 -2.268 12.488", "P 9.839 -5.679 12.460", "P -0.128 4.475 12.454", "Al 3.904 2.224 13.213", "In 5.948 5.678 13.283", "Al 7.852 2.228 13.261", "Al 9.865 5.745 13.260", "In 0.040 9.139 13.274", "Al 1.945 -1.102 13.297", "Al 3.992 9.168 13.358", "Al 5.953 -1.131 13.307", "Al 7.931 -4.504 13.307", "Al 9.830 -1.181 13.323", "Al -0.033 2.252 13.283", "In 1.959 5.656 13.304", "P 3.789 2.315 15.575", "P 5.911 5.831 15.803", "P 7.859 2.141 15.618", "P 9.833 5.834 15.648", "P 0.141 9.016 15.796", "P 1.824 -1.230 15.664", "P 3.976 9.115 15.739", "P 6.031 -1.208 15.684", "P 7.927 -4.497 15.700", "P 9.909 -1.140 15.713", "P -0.015 2.302 15.681", "P 1.999 5.690 15.849", "Al -0.016 0.042 16.459", "Al 1.929 3.416 16.521", "In 3.914 -0.045 16.501", "In 5.864 3.410 16.510", "Al 7.931 -0.055 16.519", "In 9.876 3.420 16.460", "Al 0.025 6.787 16.566", "Al 2.021 10.218 16.522", "Al 3.937 6.876 16.586", "Al 5.945 -3.435 16.511", "Al 7.887 6.930 16.478", "Al 9.886 -3.386 16.491", "P 0.122 0.069 18.822", "P 1.975 3.408 18.918", "P 3.936 -0.042 19.050", "P 5.767 3.334 19.020", "P 7.868 0.002 18.924", "P 9.848 3.309 18.973", "P 0.020 6.824 18.950", "P 2.113 10.156 18.889", "P 3.946 6.820 18.973", "P 5.923 -3.411 18.910", "P 7.796 6.932 18.837", "P 9.888 -3.248 18.863"]}, "run_times": ["r²SCAN relaxation of the perfect crystal, in the DFT code (2 atoms): 7 s on 8 vCPUs (AMD EPYC).", "r²SCAN relaxation and single point of the perfect alloy, in the DFT code, 3 runs (144 atoms): 238 to 576 s each on 16 vCPUs (AMD EPYC, AMD EPYC 9755).", "r²SCAN relaxation and single point of the alloy, slipped on one plane, in the DFT code, 54 runs (144 atoms): 207 to 890 s each on 16 vCPUs (AMD EPYC, Intel Xeon).", "HSE06 single points on r²SCAN's structures, in the DFT code (144 atoms): 4,065 s on 32 vCPUs (AMD EPYC 9755).", "PBEsol search for the perfect crystal's volume, in the DFT code (2 atoms): 4 s on 8 vCPUs (AMD EPYC).", "PBEsol single points on r²SCAN's structures, in the DFT code, 19 runs (144 atoms): 47 to 120 s each on 16 vCPUs (AMD EPYC, AMD EPYC 9755, Intel Xeon)."]}